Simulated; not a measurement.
{"formula": "CrF5", "space_group": "Pbcm", "property": "surface energy and band edges", "of": {"face": "(0 1 0)", "termination": "half a plane of F, with F at 0.17 Å beneath it as cut"}, "method": {"name": "r²SCAN+U+rVV10 (U = 1 eV on Cr) on a slab, with HSE06 for the band edges that are marked so", "program": "dft", "known_error": "Magnets with a gap are untested, and on ten faces of other crystals ionisation energies were on average 0.8 eV too low in r²SCAN and 0.4 eV off in HSE06, and up to 1.7 and 1.1 too low. No slab in those tests had a U."}, "notes": ["The slab was started in the crystal's magnetic order, and no other was tried at the face.", "The band edges are the crystal's own, and leave out the face's states in the gap.", "Layers, chains or molecules can stay where the learned potential left them, with forces under the limit, so the outer atoms' moves are unsure.", "The moments are sizes, for each element's outermost atoms, however deep those lie. Each is within a sphere whose radius is about 0.4 of its atom's shortest bond, so a change in that bond at the face changes the value by that alone.", "The cut leaves half of one plane on each side, and a face that ends in a whole plane can have very different values.", "The cut breaks 4.9 Cr–F (1.95 Å) bonds per nm², for the two new faces together.", "The slab is bare and stoichiometric. A learned potential (PET-OMat) chose its cut and starting positions, from which r²SCAN+U+rVV10 relaxed it, with its middle held. A reconstruction may have been missed.", "The remaining notes are on the crystal's structure and ground state.", "In our tests on five chlorides and bromides, the gap in r²SCAN with a U was up to 1.5 eV too narrow. We have tested no fluoride, whose gap may be several eV too narrow.", "r²SCAN+U+rVV10 can choose the wrong magnetic order, or give one to a crystal that really has none."], "caution": "Some of these results are doubtful; see the notes after them.", "structure": {"cell": {"a": 7.477, "b": 7.506, "c": 5.501}, "sites": [["Cr", "4d", 0.2409, 0.0885, 0.25], ["F", "4c", 0.1511, 0.25, 0], ["F", "4d", 0.0245, 0.0216, 0.25], ["F", "4d", 0.4194, 0.2278, 0.25], ["F", "8e", 0.3141, 0.5507, 0.5254]], "relaxed_in": "r²SCAN+U+rVV10 (U = 1 eV on Cr)", "starting_structure": "a calculated one from the Materials Project", "slab": {"atoms": 72, "thickness_A": 22.5, "surface_cell": {"a": 5.5, "b": 7.48, "gamma": 90.0}}}, "values": {"surface_energy_J_per_m2": 0.24, "ionisation_energy_eV": 9.39, "electron_affinity_eV": 8.32, "ionisation_energy_hse06_eV": 11.08, "electron_affinity_hse06_eV": 7.97, "gap_at_face_eV": 0.55, "filled_surface_states_above_valence_top_eV": 0.53, "tensile_surface_stress_averaged_over_directions_N_per_m": 0.2, "outer_atoms_move_out_from_slab_middle_A": {"F": -0.22}, "moment_within_spheres_of_topmost_atoms_μB": {"Cr": 0.81}, "their_moment_within_spheres_in_the_crystal_μB": {"Cr": 0.84}}, "ground_state": {"method": "r²SCAN+U+rVV10", "program": "dft", "energy_above_hull_meV_per_atom": 0, "magnetic_order": "antiferromagnetic"}, "notes_on_the_results": {"notes": ["In HSE06 the crystal and the slab may have their open shells in different states, so its band edges are less sure.", "In the slab's middle, the orbitals that have a U started from the crystal's own filling. Near its faces they went on from a thinner slab's, which had started from that too. The free atoms were slightly shaken. Some or all of the outer Cr ions ended in another filling than the crystal's. The outer ions' other fillings weren't searched, and one may lie lower.", "Another cut of this face gives 0.13 J/m²."]}, "run_times": {"this_property": ["The learned potential PET-OMat, first guess at the structure, which DFT may not use (24 atoms): 10 s on 4 vCPUs (AMD EPYC).", "The learned potential PET-OMat, screening and relaxations of candidate slabs, 4 runs (at most 96 atoms): from 1.8 min (1 face) to 13 min (12 faces) on 16 vCPUs, summing to 21 min.", "r²SCAN+U+rVV10 relaxation in a fixed cell, 15 runs (spin-polarised): from 45 s (24 atoms, 48 k-points, 6 steps) to 4.9 min (72 atoms, 12 k-points, cell with vacuum, 8 steps) on 16 vCPUs (AMD EPYC), summing to 36 min.", "r²SCAN+U+rVV10 single point, 21 runs (spin-polarised): from 12 s (24 atoms, 40 k-points) to 2.4 min (72 atoms, 24 k-points, cell with vacuum) on 16 vCPUs (AMD EPYC), summing to 20 min.", "r²SCAN+U+rVV10 single point with band energies, 6 runs (spin-polarised): from 16 s (24 atoms, 36 k-points, bands at 1 k-point) to 5.5 min (72 atoms, 24 k-points, bands at 29 k-points, cell with vacuum) on 16 vCPUs (AMD EPYC), summing to 17 min.", "HSE06 single point with band energies (24 atoms, 36 k-points, bands at 2 k-points, spin-polarised): 2.0 min on 16 vCPUs (AMD EPYC).", "HSE06 single point, 5 runs (48 atoms, spin-polarised, cell with vacuum): from 50 min (6 k-points) to 3.3 h (9 k-points) on 16 vCPUs (AMD EPYC), summing to 7.0 h.", "Together these used 138 vCPU-hours.", "These runs were for 6 cuts of its faces together."]}}